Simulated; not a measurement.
{"formula": "Ag2HgGeSe2S2", "space_group": "Fmm2", "property": "Seebeck coefficient against doping and temperature", "of": {"carriers": "electrons"}, "method": {"name": "Boltzmann equation at a constant relaxation time, on r²SCAN's bands with spin–orbit coupling and without rVV10", "program": "The DFT code and BoltzTraP2 26.3.1", "known_error": "In our tests on 18 doped crystals with gaps under 1 eV in r²SCAN, it missed 76 measured coefficients by 24 μV/K in the median, and nine in ten by under 100."}, "notes": ["BoltzTraP2 interpolated the bands from 284 k-points that symmetry leaves distinct, and misses further points near the edges by about 1 meV.", "The undoped values hang on the gap, and the coefficient above all on the assumption that electrons and holes have the same relaxation time. At 300 K they hold only for a perfect crystal, since a real one's defects can outnumber so few carriers.", "Each mass is that of one parabolic band with as many electrons and the same conductivity or Seebeck coefficient. Those are of the electrons alone, and count the undoped crystal's own among them.", "The values without an axis are for grains of all orientations side by side.", "While one sign of carrier conducts, the coefficient depends on how the relaxation time changes with energy, and not on its length. The second set of values has scattering in proportion to the density of states, which in doped crystals missed measurements by more, nearly always falling short, and sometimes had the wrong sign.", "Doping only moves the Fermi level in the static crystal's bands, which is crude at 10²¹ per cm³. Phonon drag and polarons are left out, and whether the crystal can be so doped or so heated isn't calculated.", "The remaining notes are on the crystal's structure and ground state.", "r²SCAN+rVV10 puts Cu's and Ag's filled d levels too high, so such a compound's gap is typically 0.6 to 1.1 eV too narrow, and can close."], "caution": "Some of these results are doubtful; see the notes after them.", "structure": {"cell": {"a": 8.003, "b": 8.258, "c": 11.81}, "sites": [["Ag", "8b", 0.25, 0.25, 0], ["Hg", "4a", 0, 0, 0.2383], ["Ge", "4a", 0, 0, 0.7311], ["Se", "8c", 0, 0.2259, 0.855], ["S", "8d", 0.2241, 0, 0.6176]], "relaxed_in": "r²SCAN+rVV10", "starting_structure": "a calculated one from the Open Quantum Materials Database"}, "values": {"net_doping_per_cm3": [1e+18, 1e+19, 1e+20, 1e+21], "seebeck_coefficient_microvolt_per_K": {"300 K": [-168, -60, null, null], "600 K": [-146, -114, -52, null], "900 K": [-99, -121, -83, null]}, "seebeck_coefficient_with_scattering_by_density_of_states_microvolt_per_K": {"300 K": [-109, -15, null, null], "600 K": [-125, -44, 7, null], "900 K": [-90, -63, 5, null]}, "seebeck_coefficient_by_axis_microvolt_per_K": {"a": {"300 K": [-165, -57, null, null], "600 K": [-88, -107, -48, null], "900 K": [-28, -88, -76, null]}, "b": {"300 K": [-169, -60, null, null], "600 K": [-184, -116, -55, null], "900 K": [-148, -141, -90, null]}, "c": {"300 K": [-171, -62, null, null], "600 K": [-174, -118, -50, null], "900 K": [-131, -135, -79, null]}}, "conductivity_over_relaxation_time_1e18_per_ohm_m_s": {"300 K": [0.32, 2.2, null, null], "600 K": [0.63, 2.1, 11, null], "900 K": [1.8, 2.5, 11, null]}, "conductivity_over_relaxation_time_by_axis_1e18_per_ohm_m_s": {"a": {"300 K": [0.34, 2.2, null, null], "600 K": [0.7, 2.1, 11, null], "900 K": [2.0, 2.5, 10, null]}, "b": {"300 K": [0.38, 2.7, null, null], "600 K": [0.72, 2.5, 14, null], "900 K": [2.0, 2.9, 14, null]}, "c": {"300 K": [0.24, 1.8, null, null], "600 K": [0.48, 1.7, 9.4, null], "900 K": [1.4, 2.0, 9.0, null]}}, "undoped_seebeck_coefficient_microvolt_per_K": {"300 K": -270, "600 K": -129, "900 K": -94}, "undoped_seebeck_coefficient_with_scattering_by_density_of_states_microvolt_per_K": {"300 K": -331, "600 K": -142, "900 K": -93}, "undoped_seebeck_coefficient_by_axis_microvolt_per_K": {"a": {"300 K": -158, "600 K": -46, "900 K": -18}, "b": {"300 K": -361, "600 K": -188, "900 K": -147}, "c": {"300 K": -319, "600 K": -170, "900 K": -128}}, "undoped_conductivity_over_relaxation_time_1e18_per_ohm_m_s": {"300 K": 0.023, "600 K": 0.53, "900 K": 1.7}, "undoped_conductivity_over_relaxation_time_by_axis_1e18_per_ohm_m_s": {"a": {"300 K": 0.027, "600 K": 0.61, "900 K": 1.9}, "b": {"300 K": 0.024, "600 K": 0.58, "900 K": 1.9}, "c": {"300 K": 0.016, "600 K": 0.39, "900 K": 1.3}}, "undoped_carriers_of_each_sign_per_cm3": {"300 K": 5.8e+16, "600 K": 1.9e+18, "900 K": 8e+18}, "fermi_level_above_the_conduction_band_bottom_eV": {"300 K": [0.03, 0.18, null, null], "600 K": [0.04, 0.16, 0.5, null], "900 K": [0.1, 0.15, 0.47, null]}, "conductivity_mass_in_electron_masses": {"300 K": [0.088, 0.13, null, null], "600 K": [0.11, 0.14, 0.25, null], "900 K": [0.15, 0.16, 0.26, null]}, "seebeck_mass_in_electron_masses": {"300 K": [0.073, 0.094, null, null], "600 K": [0.087, 0.1, 0.19, null], "900 K": [0.11, 0.12, 0.21, null]}, "highest_power_factor_over_relaxation_time_1e10_W_per_m_K2_s": {"300 K": 0.94, "600 K": 3.0, "900 K": 7.9}, "doping_at_that_power_factor_per_cm3": {"300 K": 2e+18, "600 K": 1e+20, "900 K": 1e+20}, "seebeck_coefficient_at_that_power_factor_microvolt_per_K": {"300 K": -134, "600 K": -52, "900 K": -82}, "with_a_coefficient_of_at_least_100_microvolt_per_K": {"highest_power_factor_over_relaxation_time_1e10_W_per_m_K2_s": {"600 K": 2.7, "900 K": 5.8}, "doping_at_that_power_factor_per_cm3": {"600 K": 1e+19, "900 K": 4e+19}, "seebeck_coefficient_at_that_power_factor_microvolt_per_K": {"600 K": -101, "900 K": -101}}, "gap_of_these_bands_eV": 0.23}, "ground_state": {"method": "r²SCAN+rVV10", "program": "dft", "energy_above_hull_meV_per_atom": 28, "magnetic_order": "none"}, "notes_on_the_results": {"notes": ["The undoped crystal's own electrons and holes change the coefficient by 10 μV/K or more up to 10¹⁸ per cm³ at 600 K and up to 10¹⁹ at 900 K, and the second set's often at heavier doping and lower temperature too. Those values hang on the gap, and on giving electrons and holes the same relaxation time. r²SCAN usually makes a gap too narrow. HSE06 gives these bands a gap of 0.82 eV.", "The bands have a gap of 0.23 eV, against a gap of 0.24 eV without spin–orbit coupling.", "Within 0.3 eV of their bottom, the conduction bands have minima at Γ (one valley).", "A null Seebeck coefficient at one doping is where the Fermi level would lie over 0.5 eV beyond the gap, which wasn't calculated.", "The highest power factor is sought among the dopings of 10¹⁷ to 10²¹ per cm³ that give the coefficient the carriers' own sign, and leave the Fermi level within 0.5 eV of the gap. At 600 and 900 K it is still rising at one of those limits. At 600 and 900 K its coefficient is under 100 μV/K in size, so the carriers' own conduction of heat would leave a poor thermoelectric."]}, "run_times": {"this_property": ["r²SCAN single point, 2 runs (8 atoms): 12 s (4×4×4 k-mesh) and 18 s (200 k-points) on 4 vCPUs (AMD EPYC).", "r²SCAN single point with band energies, 3 runs (8 atoms, 128 k-points): from 12 s (bands at 8 k-points) to 35 s (bands at 110 k-points) on 4 vCPUs (AMD EPYC), summing to 59 s.", "r²SCAN+SOC single point with band energies, 4 runs (8 atoms, 96 k-points): from 22 s (bands at 25 k-points) to 53 s (bands at 138 k-points) on 16 vCPUs (AMD EPYC), summing to 2.5 min.", "BoltzTraP2, band interpolation and Boltzmann transport (8 atoms, 10 bands, 284 irreducible k-points): 12 s on 4 vCPUs (AMD EPYC).", "BoltzTraP2, band interpolation and search for valleys (8 atoms, 10 bands, 284 irreducible k-points): 12 s on 4 vCPUs (AMD EPYC).", "Together these used 48 vCPU-minutes."]}}